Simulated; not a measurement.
{"formula": "MnPd6Sb", "space_group": "P4/mmm", "property": "Mössbauer parameters", "of": {"nucleus": "121Sb"}, "method": {"name": "r²SCAN", "program": "dft", "known_error": "In our tests its isomer shifts missed 16 measured ones by 0.5 mm/s on average, and its quadrupole couplings missed 83 measured ones of various elements, three of them Sb's, by 10% in the median."}, "notes": ["The parameters are for atoms at rest. Velocities are for the γ ray of 37.13 keV. The coupling is eQVzz, for the ground level's tabulated quadrupole moment Q of −543 mb (Stone, IAEA, INDC(NDS)-0833, 2021).", "The hyperfine field rests on the calculated magnetic order, leaves out its orbital and dipolar parts, and isn't given as a value. At Sb in Pd₂MnSb it was 15% too large (Phys. Rev. C 13, OSTI 7362589).", "The isomer shift is against InSb, from the density at the nucleus by a straight line that is fitted to the measured shifts of 16 sites. In our tests that line put InSb itself at +0.47 mm/s, and not at zero. How well it ranks similar crystals hasn't been tested.", "Spin–orbit coupling is left out, which can move the gradients at and beside Sb. In our tests it moved some heavy elements' by next to nothing, and Bi's in Bi₂Se₃ by over half.", "The gradients are those of the magnetic state, whose order, uneven filling of the orbitals or slight distortion can give a site a gradient or an asymmetry that the structure's symmetry forbids.", "The remaining notes are on the crystal's structure and ground state.", "r²SCAN can give a metal moments that are too large, or that the real one lacks, and can choose the wrong order."], "caution": "Some of these results are doubtful; see the notes after them.", "values": {"sites": {"Sb": {"isomer_shift_mm_per_s": 0.55, "quadrupole_coupling_mm_per_s": 0.08, "Vzz_1e21_V_per_m2": -0.185, "asymmetry": 0.29, "Vzz_axis": "at right angles to c (towards a neighbouring Pd)", "contact_hyperfine_field_T": null}}}, "structure": {"cell": {"a": 5.571, "c": 4.005}, "sites": [["Mn", "1a", 0, 0, 0], ["Pd", "2f", 0, 0.5, 0], ["Pd", "4k", 0.247, 0.247, 0.5], ["Sb", "1c", 0.5, 0.5, 0]], "relaxed_in": "r²SCAN", "starting_structure": "a calculated one from the Alexandria database"}, "ground_state": {"method": "r²SCAN", "program": "dft", "energy_above_hull_meV_per_atom": 8, "magnetic_order": "antiferromagnetic"}, "notes_on_the_results": {"notes": ["At Sb, a coarser mesh of k-points changes the quadrupole coupling by 0.02 mm/s.", "At Sb the calculation gives a contact hyperfine field of zero.", "By Löwdin's projections, Sb's valence shell holds 1.62 s and 3.09 p electrons, of which the p orbital along the axis of Vzz holds 1.03 electrons, and the two across it 1.03 each on average. These counts move charge from anions to cations, so they compare only between sites with like neighbours, and to about 0.03 electron. In our tests an imbalance of under 0.2 electron followed the gradient poorly. In a few test crystals an s electron was worth about −19 mm/s of shift, and a p electron +1."]}, "run_times": {"this_property": ["r²SCAN single point with electric field gradients, 2 runs (16 atoms, spin-polarised): 35 s (378 k-points) and 68 s (704 k-points) on 16 vCPUs (AMD EPYC).", "r²SCAN single point (16 atoms, 448 k-points, spin-polarised): 58 s on 16 vCPUs (AMD EPYC).", "Together these used 43 vCPU-minutes."]}}